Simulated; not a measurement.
{"formula": "C22H24CuN6O10", "space_group": "P-1", "property": "refractive index and optical absorption", "method": {"name": "r²SCAN+rVV10 by independent particles, moved to HSE06's gap, without excitons, local fields, phonons or spin–orbit coupling", "program": "dft", "known_error": "We have no test on magnets, and in our tests on 54 other crystals with direct gaps over 1.2 eV, it missed the refractive index measured below the gap by 3% on average."}, "notes": ["The onsets share the error of HSE06's gap. In our tests on nine magnetic oxides of copper, HSE06's gap was always wider than the measured one, by 1.4 eV on average.", "Coordinates of k are in the reciprocal axes of the conventional cell.", "The remaining notes are on the crystal's structure and ground state.", "r²SCAN binds monovalent Cu in oxides too weakly against divalent Cu and the metal, by about 0.1 eV for each Cu atom in our test against measurement. So it makes Cu₂O unstable against CuO and Cu, though the real one is stable.", "Without a U, the gap in r²SCAN+rVV10 of a compound with moments on an open d shell can be several times too narrow.", "r²SCAN+rVV10 can choose the wrong magnetic order, or give one to a crystal that really has none."], "caution": "Some of these results are doubtful; see the notes after them.", "structure": {"cell": {"a": 6.942, "b": 8.11, "c": 10.797, "alpha": 90.95, "beta": 94.06, "gamma": 103.02}, "sites": [["N", "2i", 0.0167, 0.3498, 0.2904], ["N", "2i", 0.1834, 0.8667, 0.0694], ["N", "2i", 0.206, 0.5667, 0.3874], ["H", "2i", 0.0364, 0.7723, 0.7483], ["H", "2i", 0.027, 0.634, 1.0034], ["H", "2i", 0.0779, 0.8285, 0.4803], ["H", "2i", 0.0395, 0.8702, 0.3214], ["H", "2i", 0.162, 0.2295, 0.5962], ["H", "2i", 0.2454, 0.5554, 0.7389], ["H", "2i", 0.3133, 0.3417, 0.3571], ["H", "2i", 0.3007, 0.4874, 0.0739], ["H", "2i", 0.3289, 0.6467, 0.4362], ["H", "2i", 0.4302, 0.1318, 0.5438], ["H", "2i", 0.3918, 0.3375, 0.8178], ["H", "2i", 0.4526, 0.8416, 0.5741], ["Cu", "1a", 0, 0, 0], ["C", "2i", -0.0055, 0.7785, 0.393], ["C", "2i", 0.0275, 0.6097, 0.3591], ["C", "2i", 0.0927, 0.5291, 0.7021], ["C", "2i", 0.1651, 0.7009, 0.0517], ["C", "2i", 0.1968, 0.4097, 0.345], ["C", "2i", 0.3164, 0.6224, 0.0902], ["C", "2i", 0.3126, 0.0033, 0.7552], ["C", "2i", 0.3493, 0.9631, 0.1269], ["C", "2i", 0.3553, 0.1505, 0.1293], ["C", "2i", 0.4873, 0.7202, 0.1515], ["C", "2i", 0.5048, 0.8933, 0.1728], ["O", "2i", 0.158, 0.9594, 0.811], ["O", "2i", 0.2061, 0.1911, 0.0707], ["O", "2i", 0.3245, 0.9767, 0.6412], ["O", "2i", 0.4879, 0.2194, 0.4865], ["O", "2i", 0.4981, 0.2508, 0.183]], "relaxed_in": "r²SCAN+rVV10", "starting_structure": "a measured one from the Crystallography Open Database"}, "values": {"refractive_index_at_long_wavelengths": 1.66, "electronic_permittivity": 2.76, "refractive_index_at_589_nm": 1.69, "refractive_index_at_589_nm_by_polarisation": {"at 25° from c": 1.51, "at 25° from b": 1.74, "at 47° from a": 1.8}, "birefringence_at_long_wavelengths": 0.267, "birefringence_at_589_nm": 0.287, "abbe_number": 38, "onset_of_direct_absorption_at_1_per_μm_eV": 4.74, "onset_above_band_gap_eV": 0.64, "onset_of_direct_absorption_at_10_per_μm_eV": 5.18, "direct_absorption_at_589_nm_per_μm": 0, "efficiency_of_an_ideal_solar_cell_0.5_μm_thick_by_direct_absorption_percent": 0.0}, "ground_state": {"method": "r²SCAN+rVV10", "program": "dft", "energy_above_hull_meV_per_atom": 180, "magnetic_order": "ferromagnetic", "kind_of_order_is_decided_in_this_method": false}, "notes_on_the_results": {"notes": ["Every transition is moved up by 2.09 eV, which makes the least direct gap 4.12 eV, as in HSE06. The band gap in HSE06 is 4.10 eV, and without phonons nothing is absorbed between the two.", "The transition across r²SCAN+rVV10's least direct gap, at the zone-boundary point k = (0.5, −0.5, 0), is forbidden or nearly so: its Kane energy 2|p|²/m is under 0.01 eV. The first transition at that point whose mean Kane energy is 1 eV or more lies 2.47 eV higher.", "Direct absorption that is under 1 per μm, but can still matter in a thick piece, begins at the least direct gap of 4.12 eV.", "Some polarisation reaches 1 per μm at 4.72 eV, and at 5.18 eV all of them do, a spread of 0.47 eV. The first polarisation lies at 27° from c and the last at 50° from a, 58° apart. In between, the strongest absorption falls back to 0.04 per μm, at 5.06 eV.", "Up to 11 eV, the mean ε₂, smoothed, has 6 peaks, of which the lowest in energy and the most prominent are 1.4 at 5.9 eV, 3.1 at 7.3 eV, 2.3 at 8.0 eV and 1.8 at 8.8 eV.", "The shift exceeds the gap that it corrects, so the strength of the absorption near the edge is uncertain. Where that absorption is strong, the index is uncertain too, even at long wavelengths. In a magnet one shift for all transitions is crude, and those within an ion's own shell, which colour many such crystals, are missing. Local fields would lower the index and the absorption most for light polarised perpendicular to its chains.", "The remaining notes are on the crystal's structure and ground state.", "The magnetic order is undecided, since the lowest states are too close to rank with confidence."]}, "run_times": {"this_property": ["HSE06 single point with band energies (63 atoms, 12 k-points, bands at 6 k-points, spin-polarised): 94 s on 16 vCPUs (AMD EPYC).", "r²SCAN+rVV10 single point with independent-particle optics, 2 runs (63 atoms, 72 k-points, spin-polarised): 2.0 min (1 k-point for the optics, 81 empty bands) and 62 min (147 empty bands) on 16 vCPUs (AMD EPYC).", "Together these used 17 vCPU-hours."]}}